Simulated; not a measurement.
{"pair": "Y–Cs", "atomic_numbers": [39, 55], "series": ["Short-range repulsion between Y and another atom", "Short-range repulsion between Cs and another atom"], "about": "The energy of two neutral atoms as they're pushed together, over that of the separate atoms in the same method. It sets how an ion scatters and slows in plasma etching, sputtering and implantation. Each value is that of the lowest electronic state found with the nuclei at rest. A real collision can be too fast to stay in that state, and can eject electrons, and in a solid the neighbours change the last few eV.", "method": "All-electron calculations in PySCF, spin-unrestricted, with scalar relativity (spin-free X2C), Gaussian nuclei, density fitting and no spin–orbit coupling. The basis is Dyall's uncontracted all-electron triple-zeta one, to which we added even-tempered diffuse functions, and d and f functions in its gaps. It has no counterpoise correction. Of the functionals, r²SCAN is the main one, and only ωB97M-V has a term for dispersion.", "search": "At each distance r²SCAN searched the spins and the numbers of filled σ, π, δ and φ orbitals, in the like double-zeta basis, with real orbitals and the symmetry C2v. It moved one electron at a time, tried the neighbouring distances' configurations and orbitals, and tried opposite spins on the two atoms. The other methods ranked up to twelve of its configurations within 2 eV of its lowest, in that basis. Its own lowest few and each of theirs were then run in the triple-zeta basis, where each method gives its lowest. They all start from r²SCAN's orbitals, so they can miss a state that it puts higher or lacks, as where Hartree–Fock would part the two spins further, or slide into another of the same symmetry. No solution's stability was tested, so one may be a saddle point, and too high. For each free atom, up to eight within 2 eV were run in every method. A d-block atom was also run from every high-spin filling of its s and d orbitals, and of their hybrids. Under about 100 eV, Hartree–Fock then made a like search of its own for the pair, and gives the lower of its two results. MP2 and CCSD(T) weren't run on that search's states.", "correlated_methods": "CCSD(T) is unrestricted MP2 in the triple-zeta basis, plus the difference between CCSD(T) and MP2 in the double-zeta one, without its highest empty orbitals. For the pair it's the lowest over the configurations that are lowest in r²SCAN, ωB97M-V or MP2. A run with an amplitude over 0.6 has broken down, and isn't counted, for the pair or for an atom. CCSD(T) also needs the same Hartree–Fock determinant in both bases. So under 100 eV it isn't given where a jump in the difference between their MP2 correlation energies suggests otherwise, as at about 0.2% of points. MP2 and CCSD(T) correlate the outer 30 of the 94 electrons, and are given only at distances where a gap still lies between those and the rest. In MP2 tests of four heavy pairs that freeze shallow shells, that raised the repulsion by up to 4% at 20 to 110 eV, and by up to 16% at a few eV.", "formulas": "ZBL, Kr–C and Molière aren't calculations of this pair. They're the general screened Coulomb formulas that simulators of sputtering and implantation use, with the last two on Firsov's screening length, as in SDTrimSP's manual (Mutzke et al., report IPP 2019-02).", "numerical_checks": "A sample of 89 pairs was searched again, about twice as widely. Atoms with open d shells are the hardest to search, and there is one such atom in 39 of those pairs, and two in 14. Of the sample's 1845 distances, the second search was over 0.05 eV lower at 5 (at worst by 0.08 eV, for Mg–La at 2.2 Å, or 4% of its energy of 2.11 eV), and the first at 4 (at worst by 0.12 eV, for Br–Zr at 2 Å, or 7.1% of its energy of -1.67 eV). At 24 test geometries of 12 pairs, a much finer grid, exact integrals on the same density, and dropping fewer nearly dependent functions each moved r²SCAN's repulsion by at most 0.004 eV, and at most 0.7%.", "lab_check": "This sort of pair hasn't been checked against measurements, which we have only for pairs of noble gases. Pairs of noble gases missed our check against 26 curves of 14 pairs, which were fitted to the scattering of fast beams between 1954 and 1974, and mostly come from one review (Leonas, Sov. Phys. Usp. 15, 266 (1973)). At the middles of those curves, from 0.4 to 78 eV, r²SCAN's closest approach is off by a mean 5.4% (the mark was 5%, the signed mean is +3.7% and the worst 13%), CCSD(T)'s by 5.4% and the ZBL formula's by 9.7%. In its changes between pairs, of a mean 0.61 Å, r²SCAN is off by 21% (the mark was a third), with the right sign in 219 of the 222 over 0.1 Å.", "doubts": ["Some of these results are doubtful; see the notes after them."], "free_atoms_in_r²SCAN": {"Y": {"spin": 1, "highest_filled_level_eV": -3.2}, "Cs": {"spin": 1, "highest_filled_level_eV": -2.32}}, "energies_eV": [{"distance_Å": 0.35, "r²SCAN": 8307.4, "LDA": 8283.4, "PBE0": 8303.1, "ωB97M-V": 8308.7, "Hartree–Fock": 8328.1, "MP2": 8319.9, "CCSD(T)": 8321.8, "ZBL": 8463.7, "Kr–C": 7909.2, "Molière": 8870.4}, {"distance_Å": 0.4, "r²SCAN": 5694.6, "LDA": 5674.7, "PBE0": 5691.5, "ωB97M-V": 5696.1, "Hartree–Fock": 5713.2, "MP2": 5705.8, "CCSD(T)": 5707.4, "ZBL": 5850.4, "Kr–C": 5437.0, "Molière": 6374.8}, {"distance_Å": 0.45, "r²SCAN": 4081.2, "LDA": 4064.2, "PBE0": 4079.4, "ωB97M-V": 4083.2, "Hartree–Fock": 4100.6, "MP2": 4092.6, "CCSD(T)": 4094.1, "ZBL": 4157.7, "Kr–C": 3836.8, "Molière": 4681.0}, {"distance_Å": 0.5, "r²SCAN": 3035.5, "LDA": 3020.3, "PBE0": 3034.4, "ωB97M-V": 3037.7, "Hartree–Fock": 3054.6, "MP2": 3047.2, "CCSD(T)": 3048.1, "ZBL": 3021.9, "Kr–C": 2767.1, "Molière": 3492.0}, {"distance_Å": 0.6, "r²SCAN": 1760.8, "LDA": 1749.2, "PBE0": 1759.9, "ωB97M-V": 1762.7, "Hartree–Fock": 1778.0, "MP2": 1768.8, "CCSD(T)": 1770.7, "ZBL": 1682.4, "Kr–C": 1516.0, "Molière": 2009.6}, {"distance_Å": 0.7, "r²SCAN": 1037.0, "LDA": 1027.3, "PBE0": 1036.2, "ωB97M-V": 1038.5, "Hartree–Fock": 1051.6, "MP2": 1042.0, "CCSD(T)": 1044.1, "ZBL": 987.2, "Kr–C": 875.8, "Molière": 1192.9}, {"distance_Å": 0.8, "r²SCAN": 632.0, "LDA": 624.6, "PBE0": 631.7, "ωB97M-V": 633.5, "Hartree–Fock": 644.2, "MP2": 635.7, "CCSD(T)": 637.7, "ZBL": 602.4, "Kr–C": 525.9, "Molière": 723.6}, {"distance_Å": 0.9, "r²SCAN": 409.4, "LDA": 403.5, "PBE0": 409.3, "ωB97M-V": 410.8, "Hartree–Fock": 420.0, "MP2": 412.3, "CCSD(T)": 413.9, "ZBL": 379.1, "Kr–C": 324.8, "Molière": 446.0}, {"distance_Å": 1.0, "r²SCAN": 276.9, "LDA": 272.2, "PBE0": 277.1, "ωB97M-V": 278.5, "Hartree–Fock": 286.6, "MP2": 279.8, "CCSD(T)": 281.4, "ZBL": 244.8, "Kr–C": 204.8, "Molière": 278.4}, {"distance_Å": 1.1, "r²SCAN": 191.8, "LDA": 187.7, "PBE0": 191.9, "ωB97M-V": 193.2, "Hartree–Fock": 200.6, "MP2": 193.9, "CCSD(T)": 195.4, "ZBL": 161.6, "Kr–C": 131.3, "Molière": 175.5}, {"distance_Å": 1.2, "r²SCAN": 134.4, "LDA": 130.4, "PBE0": 134.3, "ωB97M-V": 135.6, "Hartree–Fock": 142.2, "MP2": 135.5, "CCSD(T)": 137.1, "ZBL": 108.8, "Kr–C": 85.11, "Molière": 111.6}, {"distance_Å": 1.3, "r²SCAN": 95.31, "LDA": 92.22, "PBE0": 95.42, "ωB97M-V": 96.59, "Hartree–Fock": 101.7, "MP2": 96.49, "CCSD(T)": 97.85, "ZBL": 74.65, "Kr–C": 55.72, "Molière": 71.43}, {"distance_Å": 1.4, "r²SCAN": 67.53, "LDA": 64.91, "PBE0": 67.56, "ωB97M-V": 68.68, "Hartree–Fock": 73.16, "MP2": 68.55, "CCSD(T)": 69.62, "ZBL": 52.05, "Kr–C": 36.75, "Molière": 46.0}, {"distance_Å": 1.5, "r²SCAN": 47.78, "LDA": 45.5, "PBE0": 47.84, "ωB97M-V": 48.68, "Hartree–Fock": 53.05, "MP2": 48.54, "CCSD(T)": 49.48, "ZBL": 36.85, "Kr–C": 24.39, "Molière": 29.78}, {"distance_Å": 1.6, "r²SCAN": 34.05, "LDA": 32.11, "PBE0": 34.13, "ωB97M-V": 34.84, "Hartree–Fock": 38.8, "MP2": 34.69, "CCSD(T)": 35.52, "ZBL": 26.44, "Kr–C": 16.27, "Molière": 19.36}, {"distance_Å": 1.8, "r²SCAN": 17.41, "LDA": 15.9, "PBE0": 17.42, "ωB97M-V": 18.03, "Hartree–Fock": 21.09, "MP2": 17.9, "CCSD(T)": 18.55, "ZBL": 14.11, "Kr–C": 7.33, "Molière": 8.279}, {"distance_Å": 2.0, "r²SCAN": 8.761, "LDA": 7.483, "PBE0": 8.654, "ωB97M-V": 9.153, "Hartree–Fock": 11.62, "MP2": 9.132, "CCSD(T)": 9.59, "ZBL": 7.831, "Kr–C": 3.346, "Molière": 3.584}, {"distance_Å": 2.2, "r²SCAN": 4.234, "LDA": 3.276, "PBE0": 4.188, "ωB97M-V": 4.557, "Hartree–Fock": 6.529, "MP2": 4.633, "CCSD(T)": 4.89, "ZBL": 4.48, "Kr–C": 1.544, "Molière": 1.567}, {"distance_Å": 2.4, "r²SCAN": 1.921, "LDA": 1.217, "PBE0": 1.936, "ωB97M-V": 2.198, "Hartree–Fock": 3.707, "MP2": 2.608, "CCSD(T)": 2.472, "ZBL": 2.622, "Kr–C": 0.718, "Molière": 0.691}, {"distance_Å": 2.6, "r²SCAN": 0.737, "LDA": 0.231, "PBE0": 0.806, "ωB97M-V": 1.013, "Hartree–Fock": 2.14, "MP2": 1.486, "CCSD(T)": 1.231, "ZBL": 1.562, "Kr–C": 0.336, "Molière": 0.307}, {"distance_Å": 2.8, "r²SCAN": 0.113, "LDA": -0.251, "PBE0": 0.221, "ωB97M-V": 0.419, "Hartree–Fock": 1.247, "MP2": 0.9, "CCSD(T)": 0.588, "ZBL": 0.943, "Kr–C": 0.159, "Molière": 0.137}, {"distance_Å": 3.0, "r²SCAN": -0.229, "LDA": -0.497, "PBE0": -0.1, "ωB97M-V": 0.116, "Hartree–Fock": 0.705, "MP2": 0.58, "CCSD(T)": 0.238, "ZBL": 0.575, "Kr–C": 0.075, "Molière": 0.062}, {"distance_Å": 3.25, "r²SCAN": -0.441, "LDA": -0.627, "PBE0": -0.298, "ωB97M-V": -0.053, "Hartree–Fock": 0.301, "MP2": 0.385, "CCSD(T)": 0.018, "ZBL": 0.313, "Kr–C": 0.03, "Molière": 0.023}], "closest_approach": {"about": "The turning point of a head-on collision with that energy in the centre-of-mass frame, by interpolating each method's energies.", "values": [{"energy_eV": 1, "distance_Å": {"r²SCAN": 2.543, "LDA": 2.433, "PBE0": 2.555, "ωB97M-V": 2.603, "Hartree–Fock": 2.88, "MP2": 2.756, "CCSD(T)": 2.658, "ZBL": 2.776, "Kr–C": 2.313, "Molière": 2.31}, "formulas'_errors_in_%_of_r²SCAN's_distance": {"ZBL": 9.2, "Kr–C": -9.0, "Molière": -9.2}, "of_the_methods_but_Hartree–Fock": {"spread_in_%_of_r²SCAN's_distance": 12.7, "against_ZBL": "all stop the atoms closer together"}}, {"energy_eV": 3, "distance_Å": {"r²SCAN": 2.29, "LDA": 2.22, "PBE0": 2.288, "ωB97M-V": 2.316, "Hartree–Fock": 2.476, "MP2": 2.35, "CCSD(T)": 2.344, "ZBL": 2.349, "Kr–C": 2.028, "Molière": 2.043}, "formulas'_errors_in_%_of_r²SCAN's_distance": {"ZBL": 2.6, "Kr–C": -11.4, "Molière": -10.8}, "of_the_methods_but_Hartree–Fock": {"spread_in_%_of_r²SCAN's_distance": 5.7, "against_ZBL": "they disagree on the sign"}}, {"energy_eV": 10, "distance_Å": {"r²SCAN": 1.962, "LDA": 1.925, "PBE0": 1.959, "ωB97M-V": 1.974, "Hartree–Fock": 2.052, "MP2": 1.973, "CCSD(T)": 1.987, "ZBL": 1.916, "Kr–C": 1.722, "Molière": 1.755}, "formulas'_errors_in_%_of_r²SCAN's_distance": {"ZBL": -2.4, "Kr–C": -12.3, "Molière": -10.5}, "of_the_methods_but_Hartree–Fock": {"spread_in_%_of_r²SCAN's_distance": 3.2, "against_ZBL": "all stop the atoms farther apart"}}, {"energy_eV": 30, "distance_Å": {"r²SCAN": 1.638, "LDA": 1.619, "PBE0": 1.638, "ωB97M-V": 1.645, "Hartree–Fock": 1.683, "MP2": 1.643, "CCSD(T)": 1.651, "ZBL": 1.561, "Kr–C": 1.449, "Molière": 1.498}, "formulas'_errors_in_%_of_r²SCAN's_distance": {"ZBL": -4.6, "Kr–C": -11.5, "Molière": -8.5}, "of_the_methods_but_Hartree–Fock": {"spread_in_%_of_r²SCAN's_distance": 2.0, "against_ZBL": "all stop the atoms farther apart"}}, {"energy_eV": 100, "distance_Å": {"r²SCAN": 1.286, "LDA": 1.277, "PBE0": 1.286, "ωB97M-V": 1.29, "Hartree–Fock": 1.305, "MP2": 1.289, "CCSD(T)": 1.294, "ZBL": 1.222, "Kr–C": 1.163, "Molière": 1.224}, "formulas'_errors_in_%_of_r²SCAN's_distance": {"ZBL": -5.0, "Kr–C": -9.6, "Molière": -4.8}, "of_the_methods_but_Hartree–Fock": {"spread_in_%_of_r²SCAN's_distance": 1.3, "against_ZBL": "all stop the atoms farther apart"}}, {"energy_eV": 300, "distance_Å": {"r²SCAN": 0.979, "LDA": 0.975, "PBE0": 0.979, "ωB97M-V": 0.98, "Hartree–Fock": 0.988, "MP2": 0.982, "CCSD(T)": 0.983, "ZBL": 0.953, "Kr–C": 0.917, "Molière": 0.984}, "formulas'_errors_in_%_of_r²SCAN's_distance": {"ZBL": -2.7, "Kr–C": -6.3, "Molière": 0.5}, "of_the_methods_but_Hartree–Fock": {"spread_in_%_of_r²SCAN's_distance": 0.8, "against_ZBL": "all stop the atoms farther apart"}}, {"energy_eV": 1000, "distance_Å": {"r²SCAN": 0.707, "LDA": 0.705, "PBE0": 0.707, "ωB97M-V": 0.707, "Hartree–Fock": 0.71, "MP2": 0.708, "CCSD(T)": 0.708, "ZBL": 0.697, "Kr–C": 0.675, "Molière": 0.735}, "formulas'_errors_in_%_of_r²SCAN's_distance": {"ZBL": -1.4, "Kr–C": -4.5, "Molière": 3.9}, "of_the_methods_but_Hartree–Fock": {"spread_in_%_of_r²SCAN's_distance": 0.5, "against_ZBL": "all stop the atoms farther apart"}}, {"energy_eV": 3000, "distance_Å": {"r²SCAN": 0.502, "LDA": 0.501, "PBE0": 0.502, "ωB97M-V": 0.502, "Hartree–Fock": 0.503, "MP2": 0.503, "CCSD(T)": 0.503, "ZBL": 0.501, "Kr–C": 0.4874, "Molière": 0.527}, "formulas'_errors_in_%_of_r²SCAN's_distance": {"ZBL": -0.2, "Kr–C": -2.9, "Molière": 4.9}, "of_the_methods_but_Hartree–Fock": {"spread_in_%_of_r²SCAN's_distance": 0.3, "against_ZBL": "they disagree on the sign"}}]}, "momentum_transfer_cross_section": {"about": "The classical scattering integral of 1 − cos θ over the impact area, at that energy in the centre-of-mass frame, by our own quadrature. A calculated curve counts only where it's positive, so the pair's attraction is left out. The nuclear stopping is the energy that the moving atom loses to one at rest, integrated over the impact area, and so is that area times half its loss in a head-on collision. It's for the elements' mean masses, and leaves out electronic stopping.", "values": [{"energy_eV": 100, "area_Å²": {"r²SCAN": 6.07, "LDA": 5.98, "PBE0": 6.07, "ωB97M-V": 6.11, "Hartree–Fock": 6.27, "MP2": 6.09, "CCSD(T)": 6.14, "ZBL": 5.43, "Kr–C": 4.85, "Molière": 5.31}, "formulas'_errors_in_%_of_r²SCAN's_area": {"ZBL": -10.6, "Kr–C": -20.0, "Molière": -12.5}, "nuclear_stopping": {"Y on Cs": {"energy_in_the_laboratory_eV": 167, "eV_Å²": {"r²SCAN": 487.0, "ZBL": 435.0}}, "Cs on Y": {"energy_in_the_laboratory_eV": 249, "eV_Å²": {"r²SCAN": 727.0, "ZBL": 650.0}}}}, {"energy_eV": 300, "area_Å²": {"r²SCAN": 3.66, "LDA": 3.62, "PBE0": 3.66, "ωB97M-V": 3.67, "Hartree–Fock": 3.73, "MP2": 3.67, "CCSD(T)": 3.69, "ZBL": 3.37, "Kr–C": 3.11, "Molière": 3.53}, "formulas'_errors_in_%_of_r²SCAN's_area": {"ZBL": -7.9, "Kr–C": -15.1, "Molière": -3.6}, "nuclear_stopping": {"Y on Cs": {"energy_in_the_laboratory_eV": 501, "eV_Å²": {"r²SCAN": 880.0, "ZBL": 810.0}}, "Cs on Y": {"energy_in_the_laboratory_eV": 748, "eV_Å²": {"r²SCAN": 1320.0, "ZBL": 1210.0}}}}, {"energy_eV": 1000, "area_Å²": {"r²SCAN": 1.93, "LDA": 1.91, "PBE0": 1.92, "ωB97M-V": 1.93, "Hartree–Fock": 1.94, "MP2": 1.93, "CCSD(T)": 1.93, "ZBL": 1.87, "Kr–C": 1.75, "Molière": 2.05}, "formulas'_errors_in_%_of_r²SCAN's_area": {"ZBL": -3.0, "Kr–C": -9.3, "Molière": 6.7}, "nuclear_stopping": {"Y on Cs": {"energy_in_the_laboratory_eV": 1669, "eV_Å²": {"r²SCAN": 1540.0, "ZBL": 1500.0}}, "Cs on Y": {"energy_in_the_laboratory_eV": 2495, "eV_Å²": {"r²SCAN": 2310.0, "ZBL": 2240.0}}}}, {"energy_eV": 3000, "area_Å²": {"r²SCAN": 1.02, "LDA": 1.02, "PBE0": 1.02, "ωB97M-V": 1.02, "Hartree–Fock": 1.03, "MP2": 1.03, "CCSD(T)": 1.03, "ZBL": 1.0, "Kr–C": 0.946, "Molière": 1.12}, "formulas'_errors_in_%_of_r²SCAN's_area": {"ZBL": -2.0, "Kr–C": -7.6, "Molière": 9.4}, "nuclear_stopping": {"Y on Cs": {"energy_in_the_laboratory_eV": 5007, "eV_Å²": {"r²SCAN": 2460.0, "ZBL": 2410.0}}, "Cs on Y": {"energy_in_the_laboratory_eV": 7485, "eV_Å²": {"r²SCAN": 3680.0, "ZBL": 3610.0}}}}]}, "electronic_states": {"about": "In r²SCAN. The screening is the energy as a share of the bare nuclei's repulsion. The spin is the excess of electrons with one spin over those with the other, or 2S. Where S² is well over S(S + 1), the determinant mixes several spin states, and its spin needn't be the true ground state's. Other methods' spins are given where their lowest configuration's differs. A dipole is positive if the second atom's end is. The next configuration's energy is over the lowest's, and is given only where one that was run lies within 1 eV. It has to differ in its numbers of σ, π, δ or φ electrons, or of doubly filled orbitals.", "values": [{"distance_Å": 0.35, "screening": 0.0941, "electrons": "36 σ, 38 π, 16 δ, 4 φ", "spin": 2, "S²": 2.01, "highest_filled_level_eV": -4.39, "dipole_D": -0.47, "next_configuration_eV": 0.78, "starts_tried": 9}, {"distance_Å": 0.4, "screening": 0.0737, "electrons": "36 σ, 38 π, 16 δ, 4 φ", "spin": 2, "S²": 2.01, "highest_filled_level_eV": -4.33, "dipole_D": -1.92, "starts_tried": 14}, {"distance_Å": 0.45, "screening": 0.0595, "electrons": "36 σ, 38 π, 16 δ, 4 φ", "spin": 2, "S²": 2.01, "highest_filled_level_eV": -4.3, "dipole_D": -2.67, "starts_tried": 20}, {"distance_Å": 0.5, "screening": 0.0491, "electrons": "36 σ, 38 π, 16 δ, 4 φ", "spin": 2, "S²": 2.09, "highest_filled_level_eV": -4.8, "dipole_D": -2.58, "spin_in_other_methods": {"Hartree–Fock": 6}, "starts_tried": 31}, {"distance_Å": 0.6, "screening": 0.0342, "electrons": "36 σ, 40 π, 18 δ", "spin": 0, "S²": 1.05, "highest_filled_level_eV": -3.39, "dipole_D": -2.45, "spin_in_other_methods": {"LDA": 2, "PBE0": 2, "ωB97M-V": 2, "Hartree–Fock": 2, "MP2": 2, "CCSD(T)": 2}, "next_configuration_eV": 0.55, "starts_tried": 20}, {"distance_Å": 0.7, "screening": 0.0235, "electrons": "38 σ, 40 π, 16 δ", "spin": 0, "S²": 0.0, "highest_filled_level_eV": -3.35, "dipole_D": 1.81, "next_configuration_eV": 0.18, "starts_tried": 16}, {"distance_Å": 0.8, "screening": 0.0164, "electrons": "38 σ, 40 π, 16 δ", "spin": 0, "S²": 0.0, "highest_filled_level_eV": -3.28, "dipole_D": 1.57, "starts_tried": 14}, {"distance_Å": 0.9, "screening": 0.0119, "electrons": "38 σ, 40 π, 16 δ", "spin": 0, "S²": 0.0, "highest_filled_level_eV": -3.27, "dipole_D": 2.57, "next_configuration_eV": 0.12, "starts_tried": 14}, {"distance_Å": 1.0, "screening": 0.00896, "electrons": "37 σ, 41 π, 16 δ", "spin": 2, "S²": 2.01, "highest_filled_level_eV": -3.15, "dipole_D": 2.86, "next_configuration_eV": 0.53, "starts_tried": 15}, {"distance_Å": 1.1, "screening": 0.00683, "electrons": "37 σ, 41 π, 16 δ", "spin": 2, "S²": 2.01, "highest_filled_level_eV": -3.23, "dipole_D": 2.68, "spin_in_other_methods": {"LDA": 0, "MP2": 0, "CCSD(T)": 0}, "next_configuration_eV": 0.44, "starts_tried": 21}, {"distance_Å": 1.2, "screening": 0.00522, "electrons": "38 σ, 40 π, 16 δ", "spin": 0, "S²": 0.0, "highest_filled_level_eV": -3.55, "dipole_D": 1.55, "spin_in_other_methods": {"Hartree–Fock": 4}, "next_configuration_eV": 0.27, "starts_tried": 23}, {"distance_Å": 1.3, "screening": 0.00401, "electrons": "39 σ, 40 π, 15 δ", "spin": 2, "S²": 2.01, "highest_filled_level_eV": -3.37, "dipole_D": 0.55, "spin_in_other_methods": {"ωB97M-V": 4, "Hartree–Fock": 4, "MP2": 0}, "next_configuration_eV": 0.13, "starts_tried": 27}, {"distance_Å": 1.4, "screening": 0.00306, "electrons": "39 σ, 41 π, 14 δ", "spin": 4, "S²": 6.01, "highest_filled_level_eV": -3.19, "dipole_D": 0.05, "spin_in_other_methods": {"LDA": 2, "ωB97M-V": 2, "MP2": 2, "CCSD(T)": 2}, "next_configuration_eV": 0.1, "starts_tried": 29}, {"distance_Å": 1.5, "screening": 0.00232, "electrons": "40 σ, 40 π, 14 δ", "spin": 0, "S²": 1.01, "highest_filled_level_eV": -3.2, "dipole_D": -0.21, "spin_in_other_methods": {"LDA": 2, "PBE0": 2, "ωB97M-V": 2, "Hartree–Fock": 4, "MP2": 2, "CCSD(T)": 2}, "next_configuration_eV": 0.31, "starts_tried": 22}, {"distance_Å": 1.6, "screening": 0.00176, "electrons": "40 σ, 40 π, 14 δ", "spin": 0, "S²": 1.01, "highest_filled_level_eV": -2.75, "dipole_D": 0.1, "spin_in_other_methods": {"LDA": 2, "PBE0": 2, "ωB97M-V": 2, "Hartree–Fock": 2, "MP2": 2, "CCSD(T)": 2}, "next_configuration_eV": 0.15, "starts_tried": 21}, {"distance_Å": 1.8, "screening": 0.00101, "electrons": "40 σ, 41 π, 13 δ", "spin": 2, "S²": 2.2, "highest_filled_level_eV": -2.71, "dipole_D": 0.79, "next_configuration_eV": 0.17, "starts_tried": 20}, {"distance_Å": 2.0, "screening": 0.000567, "electrons": "40 σ, 42 π, 12 δ", "spin": 2, "S²": 2.05, "highest_filled_level_eV": -2.77, "dipole_D": 1.63, "next_configuration_eV": 0.15, "starts_tried": 20}, {"distance_Å": 2.2, "screening": 0.000302, "electrons": "40 σ, 42 π, 12 δ", "spin": 2, "S²": 2.04, "highest_filled_level_eV": -2.79, "dipole_D": 2.57, "next_configuration_eV": 0.36, "starts_tried": 17}, {"distance_Å": 2.4, "screening": 0.000149, "electrons": "40 σ, 42 π, 12 δ", "spin": 2, "S²": 2.04, "highest_filled_level_eV": -2.89, "dipole_D": 3.81, "next_configuration_eV": 0.44, "starts_tried": 16}, {"distance_Å": 2.6, "screening": 6.2e-05, "electrons": "40 σ, 42 π, 12 δ", "spin": 2, "S²": 2.05, "highest_filled_level_eV": -2.91, "dipole_D": 4.94, "next_configuration_eV": 0.57, "starts_tried": 16}, {"distance_Å": 2.8, "screening": 1.03e-05, "electrons": "40 σ, 42 π, 12 δ", "spin": 2, "S²": 2.08, "highest_filled_level_eV": -2.83, "dipole_D": 5.68, "next_configuration_eV": 0.54, "starts_tried": 18}, {"distance_Å": 3.0, "screening": -2.23e-05, "electrons": "40 σ, 42 π, 12 δ", "spin": 2, "S²": 2.12, "highest_filled_level_eV": -2.69, "dipole_D": 6.15, "next_configuration_eV": 0.48, "starts_tried": 18}, {"distance_Å": 3.25, "screening": -4.64e-05, "electrons": "40 σ, 42 π, 12 δ", "spin": 2, "S²": 2.16, "highest_filled_level_eV": -2.48, "dipole_D": 6.64, "next_configuration_eV": 0.38, "starts_tried": 16}]}, "convergence_with_the_basis": [{"distance_Å": 0.5, "r²SCAN_eV": {"double_zeta": 3072.1, "triple_zeta": 3035.5, "quadruple_zeta": 3020.7}, "triple_over_quadruple_in_%": 0.5}, {"distance_Å": 1.0, "r²SCAN_eV": {"double_zeta": 280.7, "triple_zeta": 276.9, "quadruple_zeta": 275.2}, "triple_over_quadruple_in_%": 0.6}, {"distance_Å": 1.6, "r²SCAN_eV": {"double_zeta": 34.37, "triple_zeta": 34.05, "quadruple_zeta": 33.8}, "triple_over_quadruple_in_%": 0.8}, {"distance_Å": 2.2, "r²SCAN_eV": {"double_zeta": 4.286, "triple_zeta": 4.234, "quadruple_zeta": 4.199}, "triple_over_quadruple_in_%": 0.8}], "against_VASP": {"about": "How close VASP's PAW files can come. These are other runs than those above: r²SCAN without spin and with Fermi smearing of 0.3 eV, for the pair and its atoms, so that both codes treat spin and occupations alike. The values are free energies. VASP had its PBE-made files, a cubic box of 11 Å and the stated cutoff. Its error is against PySCF with all electrons, and includes those of its frozen cores, its overlapping spheres, its cutoff and its box, and that of PySCF's basis. The box's reached 3.5% in tests with Cs, at 3 eV. VASP's error is given as a percentage only where the all-electron repulsion is over 3 eV. A null is a run that didn't converge or finish, as VASP's may not where its spheres overlap far.", "values": [{"distance_Å": 1.0, "all_electrons_eV": 276.9, "VASP_eV": {"Y_sv and Cs_sv at 400 eV": 180.1, "Y_sv_GW and Cs_sv_GW at 900 eV": 282.7}, "error_in_%": {"Y_sv and Cs_sv at 400 eV": -35.0, "Y_sv_GW and Cs_sv_GW at 900 eV": 2.1}}, {"distance_Å": 1.1, "all_electrons_eV": 191.9, "VASP_eV": {"Y_sv and Cs_sv at 400 eV": 163.4, "Y_sv_GW and Cs_sv_GW at 900 eV": 202.3}, "error_in_%": {"Y_sv and Cs_sv at 400 eV": -14.8, "Y_sv_GW and Cs_sv_GW at 900 eV": 5.5}}, {"distance_Å": 1.2, "all_electrons_eV": 134.4, "VASP_eV": {"Y_sv and Cs_sv at 400 eV": 124.9, "Y_sv_GW and Cs_sv_GW at 900 eV": 145.4}, "error_in_%": {"Y_sv and Cs_sv at 400 eV": -7.0, "Y_sv_GW and Cs_sv_GW at 900 eV": 8.2}}, {"distance_Å": 1.3, "all_electrons_eV": 95.29, "VASP_eV": {"Y_sv and Cs_sv at 400 eV": 92.34, "Y_sv_GW and Cs_sv_GW at 900 eV": 105.3}, "error_in_%": {"Y_sv and Cs_sv at 400 eV": -3.1, "Y_sv_GW and Cs_sv_GW at 900 eV": 10.5}}, {"distance_Å": 1.4, "all_electrons_eV": 67.84, "VASP_eV": {"Y_sv and Cs_sv at 400 eV": 67.36, "Y_sv_GW and Cs_sv_GW at 900 eV": 75.25}, "error_in_%": {"Y_sv and Cs_sv at 400 eV": -0.7, "Y_sv_GW and Cs_sv_GW at 900 eV": 10.9}}, {"distance_Å": 1.5, "all_electrons_eV": 48.01, "VASP_eV": {"Y_sv and Cs_sv at 400 eV": 48.84, "Y_sv_GW and Cs_sv_GW at 900 eV": 52.62}, "error_in_%": {"Y_sv and Cs_sv at 400 eV": 1.7, "Y_sv_GW and Cs_sv_GW at 900 eV": 9.6}}, {"distance_Å": 1.6, "all_electrons_eV": 34.11, "VASP_eV": {"Y_sv and Cs_sv at 400 eV": 35.3, "Y_sv_GW and Cs_sv_GW at 900 eV": 36.52}, "error_in_%": {"Y_sv and Cs_sv at 400 eV": 3.5, "Y_sv_GW and Cs_sv_GW at 900 eV": 7.1}}, {"distance_Å": 1.8, "all_electrons_eV": 17.36, "VASP_eV": {"Y_sv and Cs_sv at 400 eV": 18.23, "Y_sv_GW and Cs_sv_GW at 900 eV": 17.71}, "error_in_%": {"Y_sv and Cs_sv at 400 eV": 5.0, "Y_sv_GW and Cs_sv_GW at 900 eV": 2.0}}, {"distance_Å": 2.0, "all_electrons_eV": 8.825, "VASP_eV": {"Y_sv and Cs_sv at 400 eV": 9.293, "Y_sv_GW and Cs_sv_GW at 900 eV": 8.931}, "error_in_%": {"Y_sv and Cs_sv at 400 eV": 5.3, "Y_sv_GW and Cs_sv_GW at 900 eV": 1.2}}, {"distance_Å": 2.2, "all_electrons_eV": 4.448, "VASP_eV": {"Y_sv and Cs_sv at 400 eV": 4.716, "Y_sv_GW and Cs_sv_GW at 900 eV": 4.541}, "error_in_%": {"Y_sv and Cs_sv at 400 eV": 6.0, "Y_sv_GW and Cs_sv_GW at 900 eV": 2.1}}, {"distance_Å": 2.4, "all_electrons_eV": 2.22, "VASP_eV": {"Y_sv and Cs_sv at 400 eV": 2.395, "Y_sv_GW and Cs_sv_GW at 900 eV": 2.295}}]}, "notes_on_the_results": {"doubts": ["At 2.4, 2.6, 2.8 Å a coupled-cluster amplitude is over 0.25, so one determinant describes the pair poorly, and MP2 and CCSD(T) are less sure there."]}, "run_times": ["a free atom's levels in PySCF, in r²SCAN and then Hartree–Fock, to choose its frozen core, 2 runs (1 atoms): 4 to 6 s each on 16 vCPUs (AMD EPYC).", "all-electron runs of a free atom in PySCF: a search of its configurations in r²SCAN, and then LDA, PBE0, ωB97M-V, Hartree–Fock, MP2 and CCSD(T), 2 runs (1 atoms): 101 to 116 s each on 16 vCPUs (AMD EPYC).", "all-electron runs of the pair at each distance in PySCF: a search of its configurations in r²SCAN, and then LDA, PBE0, ωB97M-V, Hartree–Fock, MP2 and CCSD(T) (2 atoms): 9,760 s on 32 vCPUs (Intel Xeon).", "a search of the pair's configurations, in all-electron Hartree–Fock in PySCF (2 atoms): 5,907 s on 16 vCPUs (AMD EPYC).", "all-electron runs of a free atom in PySCF, from each high-spin filling of its s and d orbitals: r²SCAN, LDA, PBE0, ωB97M-V, Hartree–Fock, MP2 and CCSD(T) (1 atoms): 120 s on 16 vCPUs (AMD EPYC).", "all-electron r²SCAN single points without spin in PySCF, of the pair and its atoms (2 atoms): 279 s on 16 vCPUs (Intel Xeon)."]}